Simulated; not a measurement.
{"formula": "CsMnGa2(PO4)3·2H2O", "space_group": "C2/c", "property": "magnetic ground state among collinear orders", "method": {"name": "r²SCAN+U (U = 1.7 eV on Mn)", "program": "dft", "known_error": "On oxides and halides with a U in our tests, it told rightly whether a magnet has a net moment or is an antiferromagnet in 158 of 184, missed measured ordered moments by 0.3 μB on average, and gave an order to 10 of 11 that really have none. Its competing phases and elements may have used any of our builds. Put on one zero, their energies agreed within 0.13 meV per atom in nine of ten, but about one magnetic run in fifty ended in another state."}, "notes": ["The moments are spins alone, and a site's is that within a sphere whose radius is about 0.4 of its atom's shortest bond.", "In our tests on oxides of divalent Mn or Ni, the gap in r²SCAN with a U was mostly too narrow, by up to 1.8 eV."], "caution": "Some of these results are doubtful; see the notes after them.", "values": {"magnetic_order": "ferromagnetic", "kind_of_order_is_decided_in_this_method": false, "net_moment_μB_per_formula_unit": 5.0, "magnetisation_T": 0.2, "site_moments_μB": {"Mn": 4.19}}, "structure": {"cell": {"a": 13.51, "b": 10.38, "c": 8.91, "beta": 108.99}, "sites": [["Cs", "4e", 0, 0.1397, 0.25], ["Mn", "4e", 0, 0.7836, 0.25], ["Ga", "8f", 0.1705, 0.4256, 0.5756], ["H", "8f", 0.1654, 0.1212, 0.007], ["H", "8f", 0.1578, 0.2671, 0.0522], ["P", "4e", 0, 0.5047, 0.25], ["P", "8f", 0.2111, 0.1286, 0.6713], ["O", "8f", 0.0561, 0.4157, 0.3888], ["O", "8f", 0.0747, 0.4018, 0.7046], ["O", "8f", 0.0995, 0.1064, 0.6666], ["O", "8f", 0.1186, 0.1953, 0.9898], ["O", "8f", 0.208, 0.4118, 0.1664], ["O", "8f", 0.2295, 0.0477, 0.5376], ["O", "8f", 0.2369, 0.2721, 0.6575]], "relaxed_in": "r²SCAN+U (U = 1.7 eV on Mn)", "starting_structure": "a measured one from the Crystallography Open Database"}, "ground_state": {"method": "r²SCAN+U", "program": "dft", "energy_above_hull_meV_per_atom": 0}, "notes_on_the_results": {"notes": ["The lowest orders that were compared lie within 1 meV per magnetic atom of each other, so in this method the crystal would order only below about 10 K, if at all, unless other pairs of spins couple more strongly.", "The magnetic order is undecided, since the lowest states are too close to rank with confidence. One of them has opposed spins and no net moment, and the values are for another.", "This is the lowest state found from nine collinear starts. The gap depends on the order: in r²SCAN+U and on the same k-points, another state, with opposed spins and no net moment, has a gap that is 0.06 eV wider."]}}